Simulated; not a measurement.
{"formula": "PbMnPa2O8", "space_group": "Cmmm", "property": "refractive index and optical absorption", "method": {"name": "r²SCAN by independent particles, moved to HSE06's gap, without excitons, local fields, phonons or spin–orbit coupling", "program": "dft", "known_error": "We have no test on magnets, and in our tests on 54 other crystals with direct gaps over 1.2 eV, it missed the refractive index measured below the gap by 3% on average."}, "notes": ["HSE06 can hold up moments and open a false gap in a compound that is really a metal, as many with one d electron or a mixed valence are.", "The onsets share the error of HSE06's gap. In our tests on 44 magnetic insulators of 3d metals, HSE06 missed the measured gap, mostly an edge of absorption, by 0.7 eV on average, and was usually too wide.", "The remaining notes are on the crystal's structure and ground state.", "Few compounds of Pa have been made, so a missing competing phase is likelier than usual.", "r²SCAN can choose the wrong magnetic order, or give one to a crystal that really has none."], "caution": "Some of these results are doubtful; see the notes after them.", "values": {"refractive_index_at_long_wavelengths": 2.48, "electronic_permittivity": 6.17, "refractive_index_at_589_nm": 2.47, "refractive_index_at_589_nm_by_polarisation": {"along a": 2.43, "along b": 2.02, "along c": 2.9}, "birefringence_at_long_wavelengths": 0.341, "birefringence_at_589_nm": 0.878, "abbe_number": null, "onset_of_direct_absorption_at_1_per_μm_eV": 1.19, "onset_above_band_gap_eV": 0.6, "onset_of_direct_absorption_at_10_per_μm_eV": 2.71, "direct_absorption_at_589_nm_per_μm": 0.082, "efficiency_of_an_ideal_solar_cell_0.5_μm_thick_by_direct_absorption_percent": 10.3}, "structure": {"cell": {"a": 6.931, "b": 7.311, "c": 6.936}, "sites": [["Pb", "2a", 0, 0, 0], ["Mn", "2d", 0, 0, 0.5], ["Pa", "4l", 0, 0.5, 0.2582], ["O", "4i", 0, 0.3219, 0], ["O", "4j", 0, 0.3186, 0.5], ["O", "8o", 0.187, 0, 0.2913]], "relaxed_in": "r²SCAN", "starting_structure": "a calculated one from the Alexandria database"}, "ground_state": {"method": "r²SCAN", "program": "dft", "energy_above_hull_meV_per_atom": 208, "magnetic_order": "antiferromagnetic"}, "notes_on_the_results": {"notes": ["Every transition is moved up by 0.73 eV, which makes the least direct gap 1.19 eV, as in HSE06. The band gap in HSE06 is 0.60 eV, and without phonons nothing is absorbed between the two.", "The transition across r²SCAN's least direct gap is weak: its Kane energy 2|p|²/m is 0.09 eV, as a mean over polarisations (0.00 along a, 0.28 along b and 0.00 along c). No transition at that point up to 3.0 eV higher has a mean Kane energy of 1 eV.", "Some polarisation reaches 1 per μm at 1.19 eV, and at 1.30 eV all of them do, a spread of 0.11 eV. By axis, it is first reached at 1.19 eV along a, 1.19 eV along b and 1.30 eV along c.", "Up to 8 eV, the mean ε₂, smoothed by 0.1 eV, has 5 peaks, of which the lowest in energy and the most prominent are 2.7 at 1.4 eV, 3.9 at 2.9 eV, 3.5 at 3.7 eV and 5.1 at 5.5 eV.", "Light of 589 nm lies above the direct gap, so the index there is the real part of a complex one, which we haven't tested and which can change fast with the wavelength. The mean index rises by 0.5559 from 656 to 486 nm, for an Abbe number of 2.7, which doesn't count, since the crystal absorbs at or near those wavelengths.", "Sunlight (AM1.5G) offers 62.4 mA/cm² above the band gap of 0.60 eV, of which a film 500 nm thick on a mirror, with no reflection at its front, absorbs 35.9 by direct transitions. With only the radiative loss of a perfect absorber with that gap, a film's efficiency would be 10.3%. With so indirect a gap a real film also absorbs with a phonon's help, as silicon does, and could be far more efficient. That is as uncertain as the absorption near the edge.", "The shift exceeds the gap that it corrects, so the strength of the absorption near the edge is uncertain. Where that absorption is strong, the index is uncertain too, even at long wavelengths. In a magnet one shift for all transitions is crude, and those within an ion's own shell, which colour many such crystals, are missing. If p, d or f levels of Pb and Pa form a band edge, spin–orbit coupling mixes them, which can brighten a weak or forbidden transition, though not one that parity forbids, and can shrink the spread between polarisations. r²SCAN misplaces the f levels of Pa, so the transitions from or to them are unreliable.", "The remaining notes are on the crystal's structure and ground state.", "Without a U, the gap in r²SCAN of a compound with moments on an open d shell can be several times too narrow."]}, "run_times": {"this_property": ["HSE06 single point with band energies, 2 runs (24 atoms, 3×3×3 k-mesh, bands at 11 k-points, spin-polarised): 8.0 to 9.6 min each on 16 vCPUs.", "PBEsol+U single point, 2 runs (24 atoms, 8 k-points, spin-polarised): 29 to 37 s each on 4 vCPUs (Intel Xeon).", "PBEsol+U search for the lowest filling of the orbitals (24 atoms, 8 k-points, spin-polarised, light settings): 22 s on 4 vCPUs (Intel Xeon).", "r²SCAN single point with independent-particle optics, 2 runs (24 atoms, 250 k-points, spin-polarised): 64 s (1 k-point for the optics, 86 empty bands) and 32 min (133 empty bands, k·p interpolation between the k-points) on 16 vCPUs (Intel Xeon).", "Together these used 14 vCPU-hours."]}}